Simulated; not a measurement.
{"formula": "CrSi2", "space_group": "P6_222", "property": "point defect", "of": {"defect": "N on Si's site"}, "method": {"name": "DD-RSH-CAM supercell at one k-point, with the atoms held where r²SCAN left them after a search in PBEsol, and corrected for its size", "program": "VASP 6.6.1, with our DFT code for the band gap and the permittivities, and pydefect 0.10.1 for the correction", "known_error": "Seventeen donors' levels were 0.19 eV from measured ones on average, but the six deeper than 0.1 eV were 0.4 off and the worst 1.7."}, "notes": ["Charges from +1 to −3 were calculated, in a supercell of 72 atoms whose images lie 9.9 Å apart. There, at one mean-value k-point, away from Γ, VASP relaxed 18 defect structures with PBEsol, and then, with r²SCAN, the best at each charge that the defect held. A relaxation stops, often at its first step in the second functional, once it is predicted to gain under 4 meV more in the first or 8 meV in the second, and that gain is counted. One that runs out of steps may have up to 50 meV left. The size correction (after Kumagai and Oba) uses a static permittivity of 49 to 56 by axis.", "VASP then ran DD-RSH-CAM on four of the defect's structures and on the perfect cell, with the atoms held. Those are the states that were stable in r²SCAN or might become so, and the hybrid hasn't tested any other charge. The valence-band top is the perfect cell's highest level, moved by r²SCAN's step from its k-point to the true top, and the gap of 1.3 eV is DD-RSH-CAM's by our DFT code. DD-RSH-CAM's share of exact exchange falls from 100% at short range to 4% at long range, which is the inverse of the crystal's electronic permittivity, and is half way between at 0.3 Å. Where a band edge is made of d levels whose shell isn't full, DD-RSH-CAM's gap can be far too wide: by 1 to 3 eV in the monoxides from MnO to NiO (Liu et al., 2020, J. Phys.: Condens. Matter 32, 015502). In our tests it is 0.7 eV too wide in TiO₂, whose shell is empty, and in LiCoO₂, whose cobalt has no moment, it is 6.5 eV where HSE06 gives 4.2.", "Only the nearest neighbours are listed, so longer bonds may be left out.", "The remaining notes are on the crystal's structure and ground state.", "A real form can lie above another if it is made at high pressure or temperature. DFT can also misrank two forms, as r²SCAN puts rutile above anatase, and hcp Co above bcc.", "r²SCAN puts the magnetic metals Cr, Fe and Co too low in energy beside many of their compounds, so one that has been made can seem unstable, most of all where that element is among its competing phases.", "In an intermetallic compound, boride, carbide or silicide of a transition metal, the gap in r²SCAN can be too wide as well as too narrow."], "caution": "Some of these results are doubtful; see the notes after them.", "structure": {"cell": {"a": 4.365, "c": 6.314}, "sites": [["Cr", "3c", 0.5, 0, 0], ["Si", "6i", 0.1662, 0.3324, 0]], "relaxed_in": "r²SCAN", "starting_structure": "a measured one from the Crystallography Open Database"}, "values": {"host_band_gap_eV": 1.35}, "ground_state": {"method": "r²SCAN", "program": "our DFT code", "energy_above_hull_meV_per_atom": 21, "magnetic_order": "none"}, "notes_on_the_results": {"notes": ["As the Fermi level rises through the gap, the defect's charge seems to go from +1 to −1, then −3. (+1/−1) isn't settled: at a charge of 0, not every starting structure settled in the search for a distortion that traps its hole. Whatever that state's energy, the charges +1 and −1 cross 0.11 eV above the valence-band top and 1.24 eV below the conduction-band bottom, so the acceptor level is at least that deep. The charge of +1 may not be stable at all, since the state at a charge of 0 may lie lower. (−1/−3) isn't settled: at a charge of −2, its hole might trap itself in so polar a crystal, and no distortion that would trap it was calculated. Whatever that state's energy, the charges −1 and −3 cross 0.28 eV above the valence-band top and 1.06 eV below the conduction-band bottom. The charge of −1 may not be stable at all, since the state at a charge of −2 may lie lower.", "Counting from the valence-band top, the study from r²SCAN's energies, in HSE06's gap of 1.4 eV, has (0/−1) not settled; (−1/−3) unsettled at 0.56 eV.", "At a charge of +1, it has 4 Si at 2.07 to 2.61 Å and 4 Cr at 2.23 to 2.50 Å, where Si had 5 Cr at 2.45 to 2.52 Å and 5 Si at 2.45 to 2.52 Å, and lies 0.4 Å off the site. At a charge of −1, it has 2 Si at 1.76 to 2.52 Å and 3 Cr at 1.93 to 2.15 Å, where Si had 5 Cr at 2.45 to 2.52 Å and 5 Si at 2.45 to 2.52 Å, and lies 0.9 Å off the site. At a charge of −3, it has 3 Si at 1.76 to 1.90 Å and 2 Cr at 1.98 Å, where Si had 5 Cr at 2.45 to 2.52 Å and 5 Si at 2.45 to 2.52 Å, and lies 1.5 Å off the site.", "In DD-RSH-CAM some of the charge is in a band at a charge of 0, so that state is left out.", "Not every starting structure settled in the search for a distortion that traps a hole at a charge of −1, so a lower state at a charge of 0 may have been missed.", "These further numbers aren't settled. A state at a charge of 0 isn't counted, since some of the charge is in a band. If it is counted, then by DD-RSH-CAM's own states, at +1, 0, −1 and −3, (0/−1) lies 4.23 eV inside the conduction band, and the charge is 0 throughout the gap. A level so far inside a band says little of the defect, since one of its two states is then far from the lowest at its charge. The energy of so spread a hole depends on the cell. At its one k-point, the perfect crystal's highest filled level lies 0.13 eV below the valence-band top, and the hole gains up to 0.08 eV by exchange with itself.", "The remaining notes are on the crystal's structure and ground state.", "The crystal lies 21 meV per atom above another structure of this formula, one from the Materials Project in space group I4/mmm."]}, "run_times": {"this_property": ["Our DFT code, r²SCAN DFPT permittivity and Born charges with their ground state (9 atoms, 486 k-points, 486-point k-mesh for the density and further k-points of its own for the field's response): 17 s on 16 vCPUs (Intel Xeon).", "Our DFT code, RPA@r²SCAN dielectric matrix at one q-point with its ground state (9 atoms, 2×2×2 k-mesh, 935 empty bands, 150 eV screening cutoff): 10 s on 16 vCPUs (Intel Xeon).", "Our DFT code, DD-RSH-CAM single point (9 atoms, 180 k-points): 19 s on 16 vCPUs (AMD EPYC).", "Our DFT code, DD-RSH-CAM's screened stand-in single point with band energies (9 atoms, 180 k-points, bands at 2 k-points): 36 s on 16 vCPUs (AMD EPYC).", "Our DFT code, r²SCAN single point (9 atoms, 108 k-points): 5 s on 4 vCPUs (AMD EPYC).", "Our DFT code, HSE06 single point with band energies (9 atoms, 180 k-points, bands at 2 k-points): 39 s on 16 vCPUs (AMD EPYC).", "Our DFT code, r²SCAN single point with band energies (9 atoms, 245 k-points, bands at 4 k-points): 5 s on 4 vCPUs (AMD EPYC).", "Our DFT code, r²SCAN DFPT Γ-point phonons, permittivity and Born charges with their ground state (9 atoms, 486 k-points, 486-point k-mesh for the density and further k-points of its own for the field's response): 30 s on 16 vCPUs (AMD EPYC).", "pydefect, finite-size charge corrections, 22 runs: 2 to 3 s each on 4 vCPUs (AMD EPYC), summing to 47 s.", "Its runs, timed or not, include those on the perfect crystal, and the semilocal search for the defect's structures."]}}